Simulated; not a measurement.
{"formula": "Hf2NiIr", "space_group": "P2_1/m", "property": "optical response and colour of a metal", "method": {"name": "r²SCAN", "program": "dft", "known_error": "In our tests on 21 metals, its reflectance near 633 nm missed the measured one by 4 percentage points in the median, but by 19 to 28 in copper, TiN and AuAl₂, and in an earlier test by 38 in VN."}, "notes": ["The spectrum is that of independent particles, without local fields or spin–orbit coupling. The free electrons' damping isn't calculated, but taken as 0.1 eV. The transitions between bands are smeared by 0.1 eV, and their lifetimes, which would smooth peaks and dips, are left out.", "A reflectance is a flat surface's at normal incidence, and the colour is that of its mirror reflection in daylight. They and ε are means over polarisations. The film is free-standing and has that mean ε, and the sunlight is AM1.5G. The sphere is far smaller than the wavelength, and a value for a range is a mean over photon energy.", "The lowest plasmon is taken as the first energy at which ε₁ rises through zero with an ε₂ under 2, or under 5 if that zero is sharp. The strongest peak of energy loss can lie far higher. Over 8 eV ε₁ often grazes zero, so the plasmon can be many eV wide, and another zero could have counted. Its energy hasn't been tested against measurement."], "values": {"unscreened_plasma_energy_of_free_electrons_eV": 3.78, "least_unscreened_plasma_energy_over_polarisations_eV": 3.24, "polarisation_of_plasmon_and_onset": "in the direction in which the crystal conducts best", "lowest_plasmon_eV": 16.03, "interband_onset_eV": null, "reflectance_percent": {"450 nm": 47, "550 nm": 55, "633 nm": 57, "650 nm": 58}, "permittivity_at_633_nm": {"ε1": -2.2, "ε2": 21}, "interband_ε2": {"0.5 eV": 71, "0.75 eV": 63, "1 eV": 41, "1.25 eV": 30, "1.5 eV": 24, "2 eV": 21, "3 eV": 13, "5 eV": 12}, "plasmonic_quality_−ε1/ε2_at_633_nm": 0.1, "colour_CIELAB": {"L*": 79, "a*": -1, "b*": 7, "C*": 7}, "sunlight_absorbed_by_an_opaque_piece_percent": 41, "daylight_through_a_10_nm_film_percent": 23, "width_of_hyperbolic_range_eV": 0.0, "absorption_of_a_small_sphere_in_water_um2_per_um3": {"400 to 700 nm": 15, "700 to 1350 nm": 4.8}, "mean_interband_ε2_from_800_to_2500_nm": 44}, "structure": {"cell": {"a": 5.221, "b": 4.206, "c": 6.524, "beta": 107.73}, "sites": [["Hf", "2e", 0.2103, 0.25, 0.4309], ["Hf", "2e", 0.2216, 0.25, 0.9324], ["Ni", "2e", 0.6774, 0.25, 0.3011], ["Ir", "2e", 0.674, 0.25, 0.7872]], "relaxed_in": "r²SCAN", "starting_structure": "a guess, made by putting other elements into another crystal's structure, and relaxing or resizing it with learned potentials"}, "ground_state": {"method": "r²SCAN", "program": "dft", "energy_above_hull_meV_per_atom": 0, "magnetic_order": "none"}, "notes_on_the_results": {"notes": ["The free electrons' plasma energy is 3.78 eV (4.1 along b, 3.9 at 6° from c and 3.2 nearly perpendicular to the bc plane). The plasmon is given for light polarised in the direction in which the crystal conducts best. That polarisation's ε₁ first rises through zero at 1.66 eV, but with an ε₂ of 22 that is too damped to count as a plasmon. The lowest zero that is sharp, or has little loss, is the plasmon at 16.03 eV.", "For light polarised in the direction in which the crystal conducts best, the ε₂ of the transitions between bands is already over 1 at 0.3 eV, the lowest energy that is looked at, so no onset is given. A clear window, in which it stays under 1 just above the plasmon, is looked for only where the plasmon lies under 5 eV.", "At 633 nm, by axis, ε is −9.3 + 22i along c, 1.2 + 21i along b and 1.4 + 21i perpendicular to the bc plane. Depending on the polarisation, the reflectance runs from 53 to 64%, a contrast of 11 points.", "The absorption of a small sphere of it in water has no strong, clear peak between 0.5 and 5 eV, but rises to 42 μm² per μm³ by 5 eV. The sphere's plasmon needs ε₁ near −3.5 and a small ε₂.", "From 1.21 eV to 3.25 eV, ε₁ is negative for one polarisation and positive for another, and that is the widest of several such stretches. But to count as hyperbolic it has to be larger in size than ε₂ in both, and no such range is 0.05 eV wide. Within that stretch it comes nearest at 1.70 eV, where ε is −8.5 + 29i at 4° from c and 8.1 + 27i nearly perpendicular to the bc plane."]}, "run_times": {"this_property": ["r²SCAN single point with independent-particle optics (8 atoms, 420 k-points, 210-point k-mesh for the optics, 169 bands, k·p interpolation between the k-points): 2.5 min on 4 vCPUs (AMD EPYC)."]}}